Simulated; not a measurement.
{"formula": "Cs2CrO4", "space_group": "Pnma", "property": "formation and cohesive energy", "units": {"formation energy": "eV per atom", "cohesive energy": "eV per atom"}, "notes": ["The measured volume is a single paper's, mostly at room temperature, and other papers' can differ from it by 1 or 2%.", "These energies are for 0 K, without zero-point motion, and without spin–orbit coupling unless their method names it.", "The starting structure is a measured one from the Crystallography Open Database, with 28 atoms in the primitive cell.", "The ground states with a U are in PBE+U (U = 2.8 eV on Cr).", "A method without structure_from relaxed the crystal itself. Its time sums all of its runs on this crystal, with any search of magnetic orders. A method with structure_from starts from that ground state, whose runs its time leaves out, and so does one with relaxed_again_from, which then relaxes the crystal by its own method. Runs on elements and free atoms, which many crystals share, are mostly left out too. Machines differ, so like runs' times can differ severalfold. K-points are counted before symmetry."], "calculated": {"learned potentials": [{"method": "PET-OMATPES (a learned potential that was trained on r²SCAN), at its own relaxed structure and not DFT's", "program": "UPET 0.3.1; MACE 0.3.16; ASE 3.30", "notes": ["In our tests against r²SCAN, PET-OMATPES's formation energies were typically 0.2 eV too low for each Cr (with a scatter of 0.15)."], "values": {"formation energy": -2.172}, "vCPU_hours": 0.82, "longest_run": "The learned potentials MACE-MPA-0, PET-MAD, PET-OMat and PET-OMATPES, relaxation in each (22 atoms): 89 s on 4 vCPUs (AMD EPYC)"}], "the local density approximation": [{"method": "LDA", "program": "our DFT code", "notes": ["Its PAW files were made for PBE, and in tests two programs' LDA formation energies typically differed by 0.01 eV per atom, and by 0.02 in oxides."], "values": {"formation energy": -2.286}, "volume_above_measured_percent": -7.1, "vCPU_hours": 0.4, "longest_run": "Our DFT code, LDA relaxation (28 atoms, 16 k-points, 7 steps): 72 s on 4 vCPUs (AMD EPYC)"}], "GGAs": [{"method": "BLYP", "program": "our DFT code", "values": {"formation energy": -2.171}, "volume_above_measured_percent": 15.6, "vCPU_hours": 0.44, "longest_run": "Our DFT code, BLYP relaxation (28 atoms, 18 k-points, 8 steps): 85 s on 4 vCPUs (AMD EPYC)"}, {"method": "PBE", "program": "VASP 6.6.1", "values": {"formation energy": -2.059}, "volume_above_measured_percent": 8.9}, {"method": "PBE", "program": "our DFT code", "values": {"formation energy": -2.055}, "volume_above_measured_percent": 9.0, "vCPU_hours": 0.42, "longest_run": "Our DFT code, PBE relaxation (28 atoms, 18 k-points, 6 steps): 65 s on 4 vCPUs (AMD EPYC)"}, {"method": "PBEsol", "program": "our DFT code", "values": {"formation energy": -2.083}, "volume_above_measured_percent": 0.0, "vCPU_hours": 0.42, "longest_run": "Our DFT code, PBEsol single point (28 atoms, 18 k-points, spin-polarised): 60 s on 4 vCPUs (AMD EPYC)"}, {"method": "PBEsol", "program": "VASP 6.6.1", "values": {"formation energy": -2.092}, "volume_above_measured_percent": -0.1}, {"method": "revPBE", "program": "our DFT code", "values": {"formation energy": -1.958}, "volume_above_measured_percent": 19.0, "vCPU_hours": 0.43, "longest_run": "Our DFT code, revPBE relaxation (28 atoms, 18 k-points, 7 steps): 79 s on 4 vCPUs (AMD EPYC)"}, {"method": "RPBE", "program": "our DFT code", "values": {"formation energy": -1.962}, "volume_above_measured_percent": 21.3, "vCPU_hours": 0.77, "longest_run": "Our DFT code, RPBE relaxation (28 atoms, 18 k-points, 8 steps): 87 s on 4 vCPUs (AMD EPYC)"}], "GGAs with dispersion forces": [{"method": "BEEF-vdW", "program": "VASP 6.6.1", "values": {"formation energy": -2.11}, "volume_above_measured_percent": 12.9}, {"method": "optB86b-vdW", "program": "VASP 6.6.1", "values": {"formation energy": -2.216}, "volume_above_measured_percent": 0.8}, {"method": "optB88-vdW", "program": "VASP 6.6.1", "values": {"formation energy": -2.29}, "volume_above_measured_percent": 1.5}, {"method": "PBE+D3", "program": "our DFT code", "values": {"formation energy": -2.093}, "volume_above_measured_percent": 4.2, "vCPU_hours": 0.4, "longest_run": "Our DFT code, PBE+D3 single point (28 atoms, 16 k-points, spin-polarised): 64 s on 4 vCPUs (AMD EPYC)"}, {"method": "rev-vdW-DF2", "program": "VASP 6.6.1", "values": {"formation energy": -2.193}, "volume_above_measured_percent": 1.4}, {"method": "revPBE+D3", "program": "our DFT code", "values": {"formation energy": -2.013}, "volume_above_measured_percent": 8.8, "vCPU_hours": 0.41, "longest_run": "Our DFT code, revPBE+D3 single point (28 atoms, 16 k-points, spin-polarised): 66 s on 4 vCPUs (AMD EPYC)"}, {"method": "rVV10", "program": "VASP 6.6.1", "values": {"formation energy": -2.229}, "volume_above_measured_percent": 1.5}, {"method": "vdW-DF-cx", "program": "VASP 6.6.1", "values": {"formation energy": -2.157}, "volume_above_measured_percent": 0.9}, {"method": "vdW-DF2", "program": "VASP 6.6.1", "values": {"formation energy": -2.357}, "volume_above_measured_percent": 9.2}, {"method": "vdW-DF3-opt2", "program": "VASP 6.6.1", "values": {"formation energy": -2.22}, "volume_above_measured_percent": 0.0}, {"method": "BEEF-vdW, with its ensemble's spread", "program": "VASP 6.6.1", "relaxed_again_from": "r²SCAN", "uncertainty_of_the_calculation": {"formation energy": 0.19}, "values": {"formation energy": -2.11}}], "meta-GGAs": [{"method": "LAK", "program": "VASP 6.6.1", "values": {"formation energy": -2.187}, "volume_above_measured_percent": 2.8}, {"method": "MS2", "program": "VASP 6.6.1", "values": {"formation energy": -2.048}, "volume_above_measured_percent": 3.4}, {"method": "revTPSS", "program": "VASP 6.6.1", "notes": ["In our tests this functional took one or more elements, which it isn't run on, to energies that seem too low by over 0.1 eV per atom. A compound could do the same."], "values": {"formation energy": -1.998}, "volume_above_measured_percent": 5.3}, {"method": "r²SCAN", "program": "our DFT code", "values": {"formation energy": -2.168, "cohesive energy": 4.48}, "volume_above_measured_percent": 2.9, "vCPU_hours": 0.42, "longest_run": "Our DFT code, r²SCAN single point (28 atoms, 16 k-points, spin-polarised): 80 s on 4 vCPUs (AMD EPYC)"}, {"method": "r²SCAN", "program": "VASP 6.6.1", "values": {"formation energy": -2.175, "cohesive energy": 4.47}, "volume_above_measured_percent": 2.8}, {"method": "r²SCAN", "program": "ABINIT 10.8.3", "notes": ["With this program's PAW files, the formation energies of some oxides, nitrides and fluorides lay 0.04 to 0.07 eV per atom from another program's in tests."], "values": {"formation energy": -2.151}, "volume_above_measured_percent": 3.3}, {"method": "r²SCAN+D3", "program": "our DFT code", "values": {"formation energy": -2.193}, "volume_above_measured_percent": 0.9, "vCPU_hours": 0.84, "longest_run": "Our DFT code, r²SCAN+D3 relaxation (28 atoms, 12 k-points, 5 steps): 1.8 min on 16 vCPUs (Intel Xeon)"}, {"method": "r²SCAN+D4", "program": "our DFT code", "values": {"formation energy": -2.189}, "volume_above_measured_percent": 1.6, "vCPU_hours": 0.48, "longest_run": "Our DFT code, r²SCAN+D4 single point (28 atoms, 16 k-points, spin-polarised): 79 s on 4 vCPUs (AMD EPYC)"}, {"method": "r²SCAN+rVV10", "program": "our DFT code", "values": {"formation energy": -2.215, "cohesive energy": 4.6}, "volume_above_measured_percent": -0.8, "vCPU_hours": 0.28, "longest_run": "Our DFT code, r²SCAN+rVV10 single point with band energies (28 atoms, 16 k-points, bands at 43 k-points): 10 s on 16 vCPUs (AMD EPYC)"}, {"method": "SCAN", "program": "VASP 6.6.1", "values": {"formation energy": -2.196}, "volume_above_measured_percent": 1.5}], "functionals with a Hubbard U": [{"method": "PBE+U", "program": "our DFT code", "is_fitted_to_such_measurements": true, "notes": ["The reference energies of O₂, F₂, Cl₂ and each metal with a U, and most values of U, were fitted to measured formation enthalpies, which may have included this crystal's."], "values": {"formation energy": -2.116}, "volume_above_measured_percent": 9.1, "vCPU_hours": 0.47, "longest_run": "Our DFT code, PBE+U relaxation (28 atoms, 18 k-points, 6 steps): 75 s on 4 vCPUs (AMD EPYC)"}], "hybrid functionals": [{"method": "B3LYP", "program": "our DFT code", "values": {"formation energy": -2.063}, "volume_above_measured_percent": 10.8, "vCPU_hours": 2.7, "longest_run": "Our DFT code, B3LYP single point (28 atoms, 8 k-points, spin-polarised): 5.2 min on 16 vCPUs (Intel Xeon)"}, {"method": "HSE06", "program": "our DFT code", "values": {"formation energy": -1.861}, "volume_above_measured_percent": 6.0, "vCPU_hours": 1.8, "longest_run": "Our DFT code, HSE06 single point (28 atoms, 8 k-points, spin-polarised): 2.5 min on 16 vCPUs (AMD EPYC)"}, {"method": "HSE06+D3", "program": "our DFT code", "values": {"formation energy": -1.939}, "volume_above_measured_percent": -0.5, "vCPU_hours": 1.8, "longest_run": "Our DFT code, HSE06+D3 single point (28 atoms, 8 k-points, spin-polarised): 3.3 min on 16 vCPUs (AMD EPYC)"}, {"method": "HSEsol", "program": "our DFT code", "values": {"formation energy": -1.927}, "volume_above_measured_percent": -0.5, "vCPU_hours": 5.7, "longest_run": "Our DFT code, HSEsol single point (28 atoms, 8 k-points, spin-polarised): 11 min on 16 vCPUs (Intel Xeon)"}, {"method": "PBE0", "program": "our DFT code", "values": {"formation energy": -1.874}, "volume_above_measured_percent": 5.9, "vCPU_hours": 2.4, "longest_run": "Our DFT code, PBE0 single point (28 atoms, 8 k-points, spin-polarised): 3.1 min on 16 vCPUs (AMD EPYC)"}, {"method": "r²SCAN0", "program": "our DFT code", "values": {"formation energy": -1.905}, "volume_above_measured_percent": 1.9, "vCPU_hours": 11, "longest_run": "Our DFT code, r²SCAN0 single point (28 atoms, 8 k-points, spin-polarised): 37 min on 16 vCPUs (Intel Xeon)"}, {"method": "r²SCANh", "program": "our DFT code", "values": {"formation energy": -2.07}, "volume_above_measured_percent": 2.4, "vCPU_hours": 1.7, "longest_run": "Our DFT code, r²SCANh single point (28 atoms, 8 k-points, spin-polarised): 2.6 min on 16 vCPUs (AMD EPYC)"}], "quantum Monte Carlo and coupled clusters": [{"method": "diffusion Monte Carlo", "program": "QMCPACK 4.4.0; Quantum ESPRESSO 7.5", "structure_from": "r²SCAN", "uncertainty_of_the_calculation": {"cohesive energy": 0.09}, "notes": ["In our tests, compounds of V, Cr and Fe were bound too weakly, by up to 2.4 eV for each such atom, so the cohesive energy of Cs₂CrO₄ may be up to 0.34 eV per atom too low, beyond its error."], "values": {"cohesive energy": 4.07}}]}, "without_a_value": [{"methods": ["AM05 in VASP"], "why": "It ran, and gave no value of this that we count. Its report says: Elemental O couldn't be calculated in AM05, so there is no formation energy."}, {"methods": ["r²SCAN-L in VASP"], "why": "Our set-up doesn't run it."}, {"methods": ["OFR2 in VASP"], "why": "Our set-up doesn't run it."}, {"methods": ["AFQMC on cohesion, on r²SCAN in our DFT code"], "why": "Our set-up doesn't run it: Its cell has over 96 electrons to be walked, which is too many for the memory that a run is given here, in the larger basis that a cohesive energy needs."}, {"methods": ["the RPA on formation and cohesion, on r²SCAN in our DFT code"], "why": "Our set-up doesn't run it: For the cell of this crystal, with 28 atoms in 597 Å³, one of the RPA's runs could outlast the 20 hours on 32 vCPUs that a run is given here. The time also goes by a cell's electrons and its symmetry."}]}